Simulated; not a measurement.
{"formula": "La6MgGe2S14", "space_group": "P3", "property": "refractive index and optical absorption", "method": {"name": "r²SCAN by independent particles, moved to HSE06's gap, without excitons, local fields, phonons or spin–orbit coupling", "program": "dft", "known_error": "In our tests on 54 crystals with direct gaps over 1.2 eV, it missed the refractive index measured below the gap by 3% on average, while Abbe numbers were about a quarter too high, and absorption near the edge was often only half the measured."}, "notes": ["r²SCAN misplaces the f levels of La, so the transitions from or to them are unreliable.", "The onsets share the error of HSE06's gap. In our tests on 150 semiconductors to which it gave 1 to 4 eV, HSE06 missed the measured gap by 0.3 eV on average, and was up to about 1 eV too narrow in ionic ones.", "Coordinates of k are in the reciprocal axes of the conventional cell.", "The remaining notes are on the crystal's structure and ground state.", "The gap in r²SCAN is typically 20 to 30% too narrow, by our tests."], "structure": {"cell": {"a": 10.406, "c": 5.838}, "sites": [["La", "3d", 0.1244, 0.357, 0], ["La", "3d", 0.3565, 0.2312, 0.4929], ["Mg", "1a", 0, 0, 0.7607], ["Ge", "1b", "1/3", "2/3", 0.4169], ["Ge", "1c", "2/3", "1/3", 0.9077], ["S", "1b", "1/3", "2/3", 0.7895], ["S", "1c", "2/3", "1/3", 0.2812], ["S", "3d", 0.0865, 0.2443, 0.5237], ["S", "3d", 0.1092, 0.5885, 0.2673], ["S", "3d", 0.244, 0.1601, -0.0004], ["S", "3d", 0.5216, 0.1087, 0.7606]], "relaxed_in": "r²SCAN", "starting_structure": "a calculated one from the Alexandria database"}, "values": {"refractive_index_at_long_wavelengths": 2.5, "electronic_permittivity": 6.23, "refractive_index_at_589_nm": 2.64, "birefringence_at_long_wavelengths": 0.001, "birefringence_at_589_nm": 0.001, "abbe_number": 13, "onset_of_direct_absorption_at_1_per_μm_eV": 3.29, "onset_above_band_gap_eV": 0.45, "onset_of_direct_absorption_at_10_per_μm_eV": 3.59, "direct_absorption_at_589_nm_per_μm": 0, "efficiency_of_an_ideal_solar_cell_0.5_μm_thick_by_direct_absorption_percent": 2.5}, "ground_state": {"method": "r²SCAN", "program": "dft", "energy_above_hull_meV_per_atom": 0, "magnetic_order": "none"}, "notes_on_the_results": {"notes": ["Every transition is moved up by 0.51 eV, which makes the least direct gap 3.03 eV, as in HSE06. The band gap in HSE06 is 2.83 eV, and without phonons nothing is absorbed between the two.", "The transition across r²SCAN's least direct gap, at a point near k = (0.31, 0.23, 0), is forbidden or nearly so: its Kane energy 2|p|²/m is under 0.01 eV. The first transition at that point whose mean Kane energy is 1 eV or more lies 1.17 eV higher.", "Some polarisation reaches 1 per μm at 3.16 eV, and at 3.36 eV all of them do, a spread of 0.20 eV. By axis, it is first reached at 3.16 eV across c and 3.36 eV along c. In between, the strongest absorption falls back to 0.90 per μm, at 3.23 eV.", "Up to 10 eV, the mean ε₂, smoothed, has a peak of 10 at 6.6 eV.", "Sunlight (AM1.5G) offers 2.8 mA/cm² above the band gap of 2.83 eV, of which a film 500 nm thick on a mirror, with no reflection at its front, absorbs 1.1 by direct transitions. With only the radiative loss of a perfect absorber with that gap, a film's efficiency would be 2.5%."]}, "run_times": {"this_property": ["HSE06 single point with band energies (23 atoms, 24 k-points, bands at 4 k-points): 97 s on 16 vCPUs (AMD EPYC).", "r²SCAN single point with independent-particle optics, 2 runs (23 atoms, 36 k-points): 71 s (1 k-point for the optics, 117 empty bands) and 21 min (173 empty bands) on 4 vCPUs (AMD EPYC).", "Together these used 1.9 vCPU-hours."]}}